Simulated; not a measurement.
{"formula": "YCrO4", "space_group": "I4_1/a", "property": "Bader charges", "method": {"name": "r²SCAN+U (U = 1 eV on Cr), with Bader's analysis of the density", "program": "our DFT code", "known_error": "In our tests on over 100 crystals, our DFT code's and VASP's mean charges of an element differed by 0.01 e in the median, and by about 0.3 e at most, in perchlorates, where our DFT code's match a calculation with all the electrons."}, "notes": ["A Bader charge is not an oxidation state: in a salt it's usually smaller, and in an alloy it also counts how the atoms share the space.", "Our own script averages the atoms' charges, and gives any maximum of the density on a bond between two like atoms of a non-metal or metalloid to those atoms.", "The remaining notes are on the crystal's structure and ground state.", "A real form can lie above another if it is made at high pressure or temperature. DFT can also misrank two forms, as r²SCAN puts rutile above anatase, and hcp Co above bcc.", "r²SCAN+U can choose the wrong magnetic order, or give one to a crystal that really has none."], "caution": "The crystal's structure or ground state is in some doubt; see the notes after the results.", "structure": {"origin_choice": 2, "cell": {"a": 5.002, "c": 11.254}, "sites": [["Y", "4a", 0, 0.25, 0.125], ["Cr", "4b", 0, 0.25, 0.625], ["O", "16f", 0.1428, 0.0069, 0.2976]], "relaxed_in": "r²SCAN+U (U = 1 eV on Cr)", "starting_structure": "a calculated one from the Materials Project"}, "values": {"mean_charges_e": {"Y": 2.32, "Cr": 2.15, "O": -1.12}, "mean_basin_volumes_Å3": {"Y": 11.9, "Cr": 7.1, "O": 12.8}}, "ground_state": {"method": "r²SCAN+U", "program": "our DFT code", "energy_above_hull_meV_per_atom": 10, "magnetic_order": "antiferromagnetic", "kind_of_order_is_decided_in_this_method": false}, "notes_on_the_results": {"notes": ["The remaining notes are on the crystal's structure and ground state.", "The crystal lies 10 meV per atom above another structure of this formula, a measured one (COD 1008143) in space group I4_1/amd.", "The magnetic order is undecided, since the lowest states are too close to rank with confidence.", "The gap depends on the order: in r²SCAN+U and on the same k-points, another state, with a net moment of 1.0 μB per formula unit, has a gap that is 0.28 eV narrower.", "In our tests on oxides of tetravalent or pentavalent Cr, so narrow a gap in r²SCAN with a U was typically a quarter of HSE06's. So it may be several times too narrow, though the only one that we could set against measurement was too wide."]}, "run_times": {"this_property": ["Our DFT code, r²SCAN+U single point with Bader charges (12 atoms, 256 k-points, spin-polarised): 59 s on 4 vCPUs (AMD EPYC)."]}}